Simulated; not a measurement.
{"formula": "Mg2HgZn2Se5", "space_group": "I-4m2", "property": "phonon spectrum", "method": {"name": "harmonic phonons by finite displacements in r²SCAN+rVV10", "program": "The DFT code for the forces and phonopy 4.13 for the interpolation, with our own scripts for the force constants and sums", "known_error": "In our tests of r²SCAN on insulators without moments, the highest optical frequency at Γ, without any longitudinal shift, was typically 1.3% from the measured one (91 crystals) and the entropy at 298 K 1.2% (62), with nine in ten within about 6 and 4%, but one soft polar mode was 30% too low."}, "notes": ["The force constants are from frozen waves at 10 distinct wavevectors, on a superlattice that is at least 11 Å across.", "The LO–TO splitting is from Born charges and ε∞ found by perturbation theory with r²SCAN.", "The optical frequencies at Γ are without the shift of the longitudinal modes.", "The sums over the modes are given whether or not the crystal survives to each temperature, and leave out anharmonicity and thermal expansion.", "An instability between the calculated wavevectors could be missed, as could a weak one to a uniform strain.", "The Debye temperature is that of a Debye spectrum with the same mean frequency, and can lie far from the usual one, which rests on the sound waves.", "The dispersion's lines are in the reciprocal axes of the conventional cell, and run from Γ up to the wave that doubles the primitive cell. At ζ = 0 the longitudinal modes have their shift for that direction.", "Wavevectors q are in the reciprocal axes of the conventional cell.", "The values leave out spin–orbit coupling.", "The remaining notes are on the crystal's structure and ground state.", "The gap in r²SCAN+rVV10 is typically 20 to 30% too narrow, by our tests."], "structure": {"cell": {"a": 4.123, "c": 29.506}, "sites": [["Mg", "4e", 0, 0, 0.1987], ["Hg", "2a", 0, 0, 0], ["Zn", "4e", 0, 0, 0.3985], ["Se", "2c", 0, 0.5, 0.25], ["Se", "4f", 0, 0.5, 0.0562], ["Se", "4f", 0, 0.5, 0.6475]], "relaxed_in": "r²SCAN+rVV10", "starting_structure": "a calculated one, made by putting other elements into a structure from the Materials Project or the Crystallography Open Database and relaxing it with the learned potential PET-OMat"}, "values": {"has_imaginary_modes": false, "highest_frequency_cm-1": 349, "optical_frequencies_at_gamma_cm-1": [24, 24, 47, 47, 59, 59, 75, 75, 80, 89, 139, 154, 154, 174, 184, 195, 195, 204, 206, 206, 221, 274, 274, 283, 283, 317, 338], "highest_longitudinal_frequency_at_gamma_cm-1": 349, "frequencies_at_zone_boundary_cm-1": {"q = (0, 0, 1)": [17, 17, 28, 28, 37, 38, 38, 51, 62, 62, 75, 75, 111, 130, 154, 154, 179, 184, 195, 195, 206, 206, 221, 223, 274, 274, 283, 283, 338, 349], "q = (1/2, 0, 1/2)": [21, 35, 43, 48, 53, 55, 63, 67, 77, 83, 114, 135, 145, 154, 166, 167, 184, 188, 194, 198, 199, 202, 204, 208, 275, 283, 286, 295, 301, 313], "q = (1/2, 1/2, 0)": [24, 40, 40, 70, 73, 84, 91, 91, 93, 94, 145, 147, 167, 168, 179, 179, 182, 191, 194, 194, 197, 200, 200, 201, 279, 282, 282, 287, 305, 308]}, "dispersion_cm-1": {"(ζ, 0, 0)": {"ζ = 0": [0, 0, 0, 24, 26, 47, 48, 59, 59, 75, 75, 80, 89, 139, 154, 163, 174, 184, 195, 198, 204, 206, 217, 221, 274, 276, 283, 306, 317, 338], "ζ = 1/2": [21, 35, 43, 48, 53, 55, 63, 67, 77, 83, 114, 135, 145, 154, 166, 167, 184, 189, 194, 198, 199, 202, 204, 208, 275, 283, 286, 295, 301, 313], "ζ = 1": [17, 17, 28, 28, 37, 38, 38, 51, 62, 62, 75, 75, 111, 130, 154, 154, 179, 184, 195, 195, 206, 206, 221, 223, 274, 274, 283, 283, 338, 349]}, "(ζ, ζ, 0)": {"ζ = 0": [0, 0, 0, 24, 26, 47, 48, 59, 59, 75, 75, 80, 89, 139, 154, 163, 174, 184, 195, 198, 204, 206, 217, 221, 274, 276, 283, 306, 317, 338], "ζ = 1/4": [29, 35, 40, 61, 61, 69, 79, 81, 94, 101, 106, 114, 131, 150, 168, 174, 174, 178, 188, 189, 204, 205, 207, 221, 277, 285, 287, 294, 295, 315], "ζ = 1/2": [24, 40, 40, 70, 73, 84, 91, 91, 93, 94, 145, 147, 167, 168, 179, 179, 182, 191, 194, 194, 197, 200, 200, 201, 279, 282, 282, 287, 305, 308]}, "(0, 0, ζ)": {"ζ = 0": [0, 0, 0, 24, 24, 47, 47, 59, 59, 75, 75, 81, 89, 139, 154, 154, 174, 187, 195, 195, 206, 206, 221, 223, 274, 274, 283, 283, 338, 349], "ζ = 1/2": [12, 12, 21, 25, 25, 43, 43, 60, 60, 66, 75, 75, 102, 135, 154, 154, 176, 186, 195, 195, 206, 206, 221, 223, 274, 274, 283, 283, 338, 349], "ζ = 1": [17, 17, 28, 28, 37, 38, 38, 51, 62, 62, 75, 75, 111, 130, 154, 154, 179, 184, 195, 195, 206, 206, 221, 223, 274, 274, 283, 283, 338, 349]}}, "density_of_states": {"bin_width_cm-1": 20, "percent_of_modes": [0, 8, 7, 12, 8, 3, 4, 5, 10, 12, 11, 1, 0, 4, 11, 5, 1, 0]}, "mean_frequency_cm-1": 159, "mean_frequency_by_element_cm-1": {"Mg": 255, "Hg": 61, "Zn": 141, "Se": 148}, "debye_temperature_of_the_mean_frequency_K": 306, "widest_gap_cm-1": 51, "branch_groups": [{"branches": 24, "range_cm-1": [0, 223], "kinetic_energy_percent": {"Se": 58, "Zn": 25, "Hg": 12}}, {"branches": 6, "range_cm-1": [274, 349], "kinetic_energy_percent": {"Mg": 81, "Se": 18}}], "zero_point_energy_meV_per_atom": 29.6, "vibrational_free_energy_meV_per_atom": {"50 K": 28, "100 K": 23, "200 K": 0, "298 K": -34, "600 K": -180, "1000 K": -433}, "vibrational_entropy_J_per_K_mol_atoms": {"50 K": 6.3, "100 K": 14.9, "200 K": 28.3, "298 K": 37.4, "600 K": 54.3, "1000 K": 66.9}, "isochoric_heat_capacity_J_per_K_mol_atoms": {"50 K": 8.8, "100 K": 16.2, "200 K": 21.9, "298 K": 23.4, "600 K": 24.6, "1000 K": 24.8}, "isochoric_specific_heat_at_298_K_J_per_g_K": 0.303, "mean_on_site_force_constant_N_per_m": {"Mg": 103, "Hg": 75, "Zn": 92, "Se": 124}, "rms_displacement_along_one_axis_at_298_K_Å": {"Mg": 0.121, "Hg": 0.175, "Zn": 0.125, "Se": 0.114}, "rms_displacement_along_one_axis_at_0_K_Å": {"Mg": 0.06, "Hg": 0.047, "Zn": 0.05, "Se": 0.045}, "rms_displacement_by_axis_at_298_K_Å": {"Mg": {"c": 0.12, "perpendicular to c": 0.121}, "Hg": {"c": 0.164, "perpendicular to c": 0.18}, "Zn": {"c": 0.126, "perpendicular to c": 0.125}, "Se": {"c": 0.112, "perpendicular to c": 0.115}}}, "ground_state": {"method": "r²SCAN+rVV10", "program": "dft", "energy_above_hull_meV_per_atom": 29, "magnetic_order": "none"}, "notes_on_the_results": {"notes": ["The zone's boundary is listed only where a wave doubles the cell. The softest mode there has 72% of its kinetic energy on Hg and 23% on Se, and moves the atoms mostly perpendicular to c. Hg moves furthest."]}, "run_times": {"this_property": ["r²SCAN+rVV10 single point (10 atoms, 256 k-points): 35 s on 4 vCPUs (AMD EPYC).", "r²SCAN+rVV10 single point, 96 runs: from 20 s (10 atoms, 256 k-points) to 1.9 min (40 atoms, 64 k-points) on 16 vCPUs (AMD EPYC), summing to 1.8 h.", "r²SCAN DFPT permittivity and Born charges with their ground state (10 atoms, 128 k-points, further k-points of its own for the field's response): 5 s on one H100 GPU.", "phonopy, phonon spectrum and thermal properties from given force constants (10 atoms): 4 s on 4 vCPUs (AMD EPYC).", "phonopy, phonon density of states from given force constants (10 atoms): 3 s on 4 vCPUs (AMD EPYC).", "phonopy, phonon dispersion from given force constants (10 atoms): 2 s on 4 vCPUs (AMD EPYC).", "Together these used 29 vCPU-hours and 5 s of an H100."]}}